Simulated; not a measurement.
{"formula": "CsPbBr3", "space_group": "Pnma", "property": "an insulator's band gap by Slater's half-occupation idea, a semilocal stand-in for GW", "method": {"name": "the DFT-1/2 method, starting from the crystal as relaxed in r²SCAN+rVV10", "program": "VASP 6.6.1; Quantum ESPRESSO 7.5 for the free atoms' tabulated potentials", "run_in": "PBEsol-1/2", "in_general": "Ferreira, Marques and Teles's method (2008) adds to PBEsol the change in an atom's potential on losing half an electron, cut off to give the widest gap. It is self-consistent, without spin–orbit coupling. Quantum ESPRESSO's atomic code gives that change in the potential, and VASP the levels. Our own scripts trim the change, add it to the PAW data, choose the shells and radii, and find the band edges.", "caveats": ["Its base functional and its rule for d shells were kept here partly because the alternatives overshot measured gaps further, and this crystal may have been among those compared."]}, "structure": {"cell": {"a": 8.434, "b": 11.736, "c": 7.909}, "sites": [["Cs", "4c", 0.0727, 0.25, 0.4746], ["Pb", "4a", 0, 0, 0], ["Br", "4c", 0.4958, 0.25, 0.57], ["Br", "8d", 0.196, 0.5362, 0.6891]], "relaxed_in": "r²SCAN+rVV10", "starting_structure": "a measured one from the Crystallography Open Database"}, "values": {"band_gap_in_PBEsol-1/2_in_eV": 3.54, "excess_of_the_least_direct_gap_over_the_band_gap_in_PBEsol-1/2_in_eV": 0}, "notes_on_the_results": {"notes": ["Band gap in PBEsol-1/2, by VASP, on the structure that r²SCAN+rVV10 gave: 3.54 eV, direct, at Γ.", "In plain PBEsol, the valence top's projection on the atoms' orbitals is 63% Br p and 37% Pb s. Half an electron was taken from each of Br 4p and Pb 6s.", "The radii were scanned on a coarser k-mesh, where plain PBEsol gives a gap of 1.91 eV. With Br 4p's potential cut off at 1.59, 1.86 and 2.18 Å, the gap is 3.39, 3.54 and 3.38 eV, against 2.16 without it, so 1.86 Å was taken. With Pb 6s's potential cut off at 1.00, 1.18 and 1.38 Å, the gap is 3.49, 3.55 and 3.46 eV, against 3.24 without it, so 1.16 Å was taken, at the peak of a curve through those.", "With the correction, the projection is 61% Br p and 39% Pb s at the valence top, and 80% Pb p at the conduction bottom. Spin–orbit coupling, which is left out, would lower a bottom of Pb p and narrow the gap.", "Band gap in r²SCAN+rVV10 itself, by our DFT code in the ground state: 2.34 eV, direct, at Γ."]}, "run_times": {"this_calculation": ["VASP, PBEsol-1/2 ground state and band-edge search, with the coarser runs that choose the correction (20 atoms, 18 k-points): 12 min on 16 vCPUs (AMD EPYC)."]}}